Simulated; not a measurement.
{"formula": "CaBi2O4", "space_group": "C2/c", "property": "Seebeck coefficient against doping and temperature", "of": {"carriers": "electrons"}, "method": {"name": "Boltzmann equation at a constant relaxation time, on r²SCAN's bands with spin–orbit coupling", "program": "The DFT code and BoltzTraP2 26.3.1", "known_error": "In our only tests with gaps over 1 eV in r²SCAN, on three oxides and TiCoSb, whose gaps reach 2.2 eV, it fell short of all 14 measured coefficients, typically by a third. Our checks add no k-points between the lines that a note describes, so a value can occasionally be off by several times what they show, above all where many bands cross near an edge, as in a supercell."}, "notes": ["Each mass is that of one parabolic band with as many electrons and the same conductivity or Seebeck coefficient.", "The values without an axis are for grains of all orientations side by side. In so low a symmetry the axes are the conductivity's principal ones, which are found anew at each doping and temperature.", "While one sign of carrier conducts, the coefficient depends on how the relaxation time changes with energy, and not on its length. The second set of values has scattering in proportion to the density of states, which in doped crystals missed measurements by more, nearly always falling short, and sometimes had the wrong sign.", "The highest power factor is sought among the dopings of 10¹⁷ to 10²¹ per cm³ that give the coefficient the carriers' own sign, and leave the Fermi level within 0.5 eV of the gap.", "Doping only moves the Fermi level in the static crystal's bands, which is crude at 10²¹ per cm³. Phonon drag and polarons are left out, and whether the crystal can be so doped or so heated isn't calculated.", "The remaining notes are on the crystal's structure and ground state.", "With spin–orbit coupling a gap in r²SCAN is usually too narrow, so it needn't be nearer the real one than the gap without."], "caution": "The crystal's structure or ground state is in some doubt; see the notes after the results.", "structure": {"cell": {"a": 16.814, "b": 11.64, "c": 12.342, "beta": 125.02}, "sites": [["Ca", "8f", 0.0469, 0.1007, 0.4188], ["Ca", "8f", 0.2066, 0.2129, 0.3365], ["Bi", "8f", 0.0624, 0.4065, 0.4395], ["Bi", "8f", 0.0844, 0.26, 0.9888], ["Bi", "8f", 0.1472, 0.0976, 0.7683], ["Bi", "8f", 0.1911, 0.4618, 0.7844], ["O", "8f", 0.004, 0.1069, 0.9242], ["O", "8f", 0.0597, 0.3657, 0.6054], ["O", "8f", 0.0644, 0.2834, 0.1392], ["O", "8f", 0.1019, 0.062, 0.2844], ["O", "8f", 0.1452, 0.2722, 0.4532], ["O", "8f", 0.1873, 0.0826, 0.6356], ["O", "8f", 0.2002, 0.4899, 0.6216], ["O", "8f", 0.2239, 0.1844, 0.1595]], "relaxed_in": "r²SCAN", "starting_structure": "a calculated one from the Materials Project"}, "values": {"net_doping_per_cm3": [1e+18, 1e+19, 1e+20, 1e+21], "seebeck_coefficient_microvolt_per_K": {"300 K": [-563, -367, -189, -59], "600 K": [-665, -467, -273, -91], "900 K": [-703, -505, -307, -111]}, "seebeck_coefficient_with_scattering_by_density_of_states_microvolt_per_K": {"300 K": [-486, -290, -113, -49], "600 K": [-598, -401, -212, -73], "900 K": [-658, -460, -265, -90]}, "seebeck_coefficient_by_axis_microvolt_per_K": {"best conducting": {"300 K": [-549, -354, -181, -46], "600 K": [-653, -455, -261, -83], "900 K": [-690, -492, -295, -121]}, "second": {"300 K": [-564, -366, -180, -72], "600 K": [-665, -467, -275, -100], "900 K": [-712, -513, -316, -102]}, "third": {"300 K": [-626, -430, -248, -65], "600 K": [-697, -499, -300, -89], "900 K": [-714, -516, -316, -105]}}, "conductivity_over_relaxation_time_1e18_per_ohm_m_s": {"300 K": [0.02, 0.19, 1.8, 13], "600 K": [0.015, 0.15, 1.4, 11], "900 K": [0.012, 0.12, 1.1, 9.2]}, "conductivity_over_relaxation_time_by_axis_1e18_per_ohm_m_s": {"best conducting": {"300 K": [0.03, 0.29, 2.6, 17], "600 K": [0.02, 0.2, 1.9, 14], "900 K": [0.015, 0.15, 1.5, 12]}, "second": {"300 K": [0.023, 0.22, 2.0, 13], "600 K": [0.017, 0.16, 1.6, 12], "900 K": [0.014, 0.14, 1.3, 11]}, "third": {"300 K": [0.0064, 0.065, 0.7, 8.5], "600 K": [0.0073, 0.073, 0.74, 6.9], "900 K": [0.0065, 0.065, 0.64, 5.5]}}, "fermi_level_above_the_conduction_band_bottom_eV": {"300 K": [-0.1, -0.04, 0.03, 0.15], "600 K": [-0.28, -0.16, -0.03, 0.14], "900 K": [-0.47, -0.29, -0.11, 0.11]}, "conductivity_mass_in_electron_masses": {"300 K": [1.4, 1.5, 1.6, 2.2], "600 K": [1.9, 1.9, 2.0, 2.6], "900 K": [2.4, 2.4, 2.5, 3.0]}, "seebeck_mass_in_electron_masses": {"300 K": [1.7, 1.7, 1.9, 2.0], "600 K": [1.9, 1.9, 1.9, 1.6], "900 K": [1.7, 1.7, 1.7, 1.4]}, "highest_power_factor_over_relaxation_time_1e10_W_per_m_K2_s": {"300 K": 7.4, "600 K": 14, "900 K": 15}, "doping_at_that_power_factor_per_cm3": {"300 K": 3e+20, "600 K": 4e+20, "900 K": 4e+20}, "seebeck_coefficient_at_that_power_factor_microvolt_per_K": {"300 K": -121, "600 K": -172, "900 K": -187}, "gap_of_these_bands_eV": 2.91}, "ground_state": {"method": "r²SCAN", "program": "dft", "energy_above_hull_meV_per_atom": 0, "magnetic_order": "none"}, "notes_on_the_results": {"notes": ["The bands have a gap of 2.91 eV, against a gap of 3.03 eV without spin–orbit coupling.", "Within 0.3 eV of their bottom, the conduction bands have minima at the zone-boundary point k = (1, 0, 0) (one valley) and at the zone-boundary point k = (1, 0, 0) (one valley, 0.09 eV higher). Here k is in the reciprocal axes of the conventional cell. Valleys with a barrier of under 15 meV between them count as one. Where two bands cross, the interpolation can make the crossing look like a valley.", "The sums count the calculated bands' states within 1.2 eV of the band edges, with BoltzTraP2's limit on the Fermi function's argument (fd._FD_XMAX) set to 60. For the second set, our script finds the mean squared velocity at each energy in bins of 0.005 meV, on up to eight randomly shifted k-meshes.", "BoltzTraP2 interpolated the bands from 236 k-points that symmetry leaves distinct, and misses further points near the edges by about 1 meV. The crystal's lattice planes lie up to 10.1 Å apart, so each k-point near a band edge was put on a line of 12 across the zone, at right angles to those planes. As a check, the sums were repeated with lines of half as many, and with a Fourier series that is smoother from one line to the next, each time with other random shifts. That changes the given tables of Seebeck coefficients and conductivities by 2% or less, with a coefficient's size taken as at least 86 μV/K and at most 500.", "The remaining notes are on the crystal's structure and ground state.", "Learned potentials relaxed some other structures of this formula and put them higher, and DFT didn't calculate them, so one may still be lower.", "The ground state's band edges weren't searched for again with spin–orbit coupling, so its gap with that may be too wide.", "Without spin–orbit coupling, a wide gap in r²SCAN of an oxide of Bi is typically within about 10% of the measured edge of absorption."]}, "run_times": {"this_property": ["r²SCAN+SOC single point with band energies, 4 runs (56 atoms, 12 k-points): from 46 s (bands at 5 k-points) to 3.9 min (bands at 45 k-points) on 16 vCPUs (AMD EPYC), summing to 9.9 min.", "r²SCAN+SOC single point with band energies, 3 runs (56 atoms, 12 k-points, bands at 55 k-points): 4.2 to 12 min each on 16 vCPUs (Intel Xeon), summing to 27 min.", "BoltzTraP2, band interpolation and Boltzmann transport, 3 runs (56 atoms, 42 bands): from 24 s (131 irreducible k-points) to 27 s (236 irreducible k-points) on 4 vCPUs (AMD EPYC), summing to 77 s.", "BoltzTraP2, band interpolation and search for valleys (56 atoms, 42 bands, 77 irreducible k-points): 2 s on 4 vCPUs (Intel Xeon).", "Together these used 10 vCPU-hours."]}}